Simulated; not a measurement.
{"formula": "InSiTe3", "space_group": "P-31m", "property": "surface energy and band edges", "of": {"face": "(0 0 0 1)", "termination": "3 Te, with Si at 0.74 Å beneath it as cut"}, "method": {"name": "r²SCAN+rVV10 on a slab, with HSE06 for the band edges that are marked so", "program": "dft", "known_error": "In our tests on ten faces, ionisation energies were on average 0.4 eV off in HSE06 and 0.8 in r²SCAN, and up to 1.1 and 1.7 too low (MgO), and seven faces' affinities 0.3 and 0.4 eV off on average, and up to 0.9 and 1.2; the surface energy is untested."}, "notes": ["Layers, chains or molecules can stay where the learned potential left them, with forces under the limit, so the outer atoms' moves are unsure.", "The cut breaks no bond between nearest neighbours.", "The slab is bare and stoichiometric. A learned potential (PET-OMat) chose its cut and starting positions, from which r²SCAN+rVV10 relaxed it, with its middle held. A reconstruction may have been missed.", "The remaining notes are on the crystal's structure and ground state.", "Without spin–orbit coupling, a narrow gap in r²SCAN+rVV10 of a compound of Sb, Te, Hg or Tl can be too wide as well as too narrow.", "With spin–orbit coupling a gap in r²SCAN+rVV10 is usually too narrow, so it needn't be nearer the real one than the gap without."], "structure": {"cell": {"a": 7.077, "c": 7.213}, "sites": [["In", "2c", "1/3", "2/3", 0], ["Si", "2e", 0, 0, 0.1602], ["Te", "6k", 0.3388, 0, 0.2626]], "relaxed_in": "r²SCAN+rVV10", "starting_structure": "a calculated one from the Materials Project", "slab": {"atoms": 30, "thickness_A": 21.6, "surface_cell": {"a": 7.08, "b": 7.08, "gamma": 120.0}}}, "values": {"surface_energy_J_per_m2": 0.14, "cleavage_energy_meV_per_A2": 17.4, "ionisation_energy_eV": 5.36, "electron_affinity_eV": 4.71, "ionisation_energy_hse06_eV": 5.53, "electron_affinity_hse06_eV": 4.57, "gap_at_face_eV": 0.65, "tensile_surface_stress_averaged_over_directions_N_per_m": 0.0, "outer_atoms_move_out_from_slab_middle_A": {"Te": 0.0}}, "ground_state": {"method": "r²SCAN+rVV10", "program": "dft", "energy_above_hull_meV_per_atom": 0, "magnetic_order": "none"}, "notes_on_the_results": {"notes": ["The values leave out spin–orbit coupling, which takes the crystal's gap from 0.65 to 0.54 eV, and can move both band edges."]}, "run_times": {"this_property": ["The learned potential PET-OMat, first guess at the structure, which DFT may not use (10 atoms): 7 s on 4 vCPUs (Intel Xeon).", "The learned potential PET-OMat, screening and relaxations of candidate slabs, 3 runs (at most 128 atoms): from 37 s (1 face) to 4.0 min (13 faces) on 16 vCPUs, summing to 6.0 min.", "r²SCAN+rVV10 relaxation in a fixed cell, 6 runs (cell with vacuum): from 21 s (20 atoms, 16 k-points, 3 steps) to 37 min (80 atoms, 8 k-points, 5 steps) on 16 vCPUs, summing to 61 min.", "r²SCAN+rVV10 single point, 5 runs: from 19 s (10 atoms, 80 k-points) to 60 s (20 atoms, 16 k-points, cell with vacuum) on 4 vCPUs (Intel Xeon), summing to 3.2 min.", "r²SCAN+rVV10 single point, 7 runs (cell with vacuum): from 17 s (30 atoms, 16 k-points) to 8.8 min (80 atoms, 8 k-points) on 16 vCPUs (AMD EPYC), summing to 17 min.", "r²SCAN+rVV10 single point with band energies, 3 runs (cell with vacuum): from 17 s (30 atoms, 16 k-points, bands at 7 k-points) to 11 min (80 atoms, 8 k-points, bands at 11 k-points) on 16 vCPUs (AMD EPYC), summing to 17 min.", "r²SCAN+rVV10 single point with band energies (10 atoms, 4×4×4 k-mesh, bands at 1 k-point): 13 s on 4 vCPUs (Intel Xeon).", "HSE06 single point with band energies (10 atoms, 4×4×4 k-mesh, bands at 3 k-points): 2.7 min on 16 vCPUs (Intel Xeon).", "HSE06 single point, 2 runs (cell with vacuum): 1.7 min (20 atoms, 9 k-points) and 18 min (30 atoms, 6 k-points) on 16 vCPUs (AMD EPYC).", "HSE06 single point (50 atoms, 3 k-points, cell with vacuum): 79 min on 32 vCPUs (AMD EPYC).", "Together these used 75 vCPU-hours.", "These runs were for 3 cuts of its faces together."]}}